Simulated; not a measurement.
{"formula": "Rh2Pt3Sn", "space_group": "Fddd", "property": "electric field gradients and quadrupole couplings", "method": {"name": "r²SCAN", "program": "dft", "known_error": "These runs use the DFT code's usual PAW data, as the ground state did."}, "notes": ["The gradients are for atoms at rest. Vzz is the tensor's principal value of largest size. A site's number counts its element's sites in the structure's order.", "Spin–orbit coupling is left out, which can move the gradients at and beside Pt and Sn. In our tests it moved some heavy elements' by next to nothing, and Bi's in Bi₂Se₃ by over half.", "The gradients are those of the magnetic state, whose order, uneven filling of the orbitals or slight distortion can give a site a gradient or an asymmetry that the structure's symmetry forbids. Where it makes a site's atoms differ, the largest is given.", "The remaining notes are on the crystal's structure and ground state.", "The magnetic orders were compared without spin–orbit coupling, which is strong on Rh, and can change which is lowest.", "r²SCAN can give a metal moments that are too large, or that the real one lacks, and can choose the wrong order."], "caution": "Some of these results are doubtful; see the notes after them.", "structure": {"origin_choice": 2, "cell": {"a": 5.639, "b": 7.809, "c": 16.876}, "sites": [["Rh", "16g", 0.125, 0.125, 0.4557], ["Pt", "8a", 0.125, 0.125, 0.125], ["Pt", "16g", 0.125, 0.125, 0.2893], ["Sn", "8b", 0.125, 0.125, 0.625]], "relaxed_in": "r²SCAN", "starting_structure": "a calculated one from the Alexandria database"}, "values": {"sites": {"Rh": {"Vzz_1e21_V_per_m2": 2.26, "asymmetry": 0.99}, "Pt1": {"Vzz_1e21_V_per_m2": 8.02, "asymmetry": 0.48, "Vzz_axis": "along a (towards a neighbouring Sn)"}, "Pt2": {"Vzz_1e21_V_per_m2": 7.54, "asymmetry": 0.24, "Vzz_axis": "at 66° to its shortest bond (to Pt)"}, "Sn": {"Vzz_1e21_V_per_m2": 4.86, "asymmetry": 0.02}}}, "ground_state": {"method": "r²SCAN", "program": "dft", "energy_above_hull_meV_per_atom": 66, "magnetic_order": "ferromagnetic"}, "notes_on_the_results": {"notes": ["By Löwdin's projections in the DFT code, Pt1's d orbitals hold 8.95 electrons, and dxy + dx²−y² − (dxz + dyz)/2 − dz² is −0.04, with z along the axis of Vzz; Pt2's d orbitals hold 8.99 electrons, and dxy + dx²−y² − (dxz + dyz)/2 − dz² is 0.00, with z along the axis of Vzz. These counts move charge from anions to cations, so they compare only between sites with like neighbours, and to about 0.03 electron. A positive imbalance makes Vzz more positive, but uneven p orbitals, which aren't counted, often outweigh it.", "The gradient at Pt1 and Pt2 is what is left of large parts that cancel.", "At Rh and Sn, a coarser mesh of k-points may change the gradient by up to a quarter, or by 0.04 × 10²¹ V/m² where it is small.", "We haven't compared a gradient at Pt1 and Pt2 with measurement, so the known error doesn't cover it.", "Where the asymmetry is near 1, Vzz's sign and axis say little."]}, "run_times": {"this_property": ["r²SCAN single point with electric field gradients (12 atoms, 1,080 k-points, spin-polarised): 1.7 min on 16 vCPUs (Intel Xeon).", "r²SCAN single point with electric field gradients on a coarser k-mesh as a check (12 atoms, 495 k-points, spin-polarised): 79 s on 16 vCPUs (Intel Xeon).", "r²SCAN single point (12 atoms, 495 k-points, spin-polarised): 84 s on 16 vCPUs (Intel Xeon).", "Together these used 71 vCPU-minutes."]}}